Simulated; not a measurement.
{"formula": "Gd0.5Er0.5VO4", "space_group": "I4_1/amd", "property": "random alloy", "of": {"alloy": "Gd1-xErxVO4", "x": 0.5}, "method": {"name": "r²SCAN on a special quasirandom cell of 96 atoms, at 0 K and without the entropy of mixing; the gap is HSE06's without spin–orbit coupling, from that cell's highest filled level to its lowest empty one", "program": "Our DFT code, and icet 4.0 for the arrangement"}, "notes": ["The gap is that of one small arrangement, whose outermost levels may lie on a few atoms, so it can differ in a larger cell.", "Real 4f levels can lie within the gap, and absorb light below it.", "In our tests two codes' mixing energies differed by up to 1.3 meV per atom, which here would be 0.03 eV in the interaction parameter.", "Holding 4f in the core leaves false steps in volume: in our tests on insulators it was about 2% too large with Pr or Nd and 1 to 2% too small with Dy to Tm, against about 0.5% too large with La, Y or Lu. So the end members' difference in size, and the mixing energy that comes from it, can be far off where that difference is small.", "All these orders and moments are of the electrons outside the 4f shells of Er, which are held in the core. Real 4f moments add to or oppose them, and can outweigh them.", "r²SCAN can choose the wrong magnetic order for an end member, or give one to a crystal that really has none.", "The distances are means over each shared site's 8 nearest atoms.", "Er is calculated as trivalent, with its 4f electrons held in the core, so their moment and levels are left out. Its PAW file is pslibrary's, regenerated with an added f projector that was set by agreement with VASP.", "Holding 4f in the core leaves false steps in formation energy from one lanthanide to the next. In our tests against measurement, and relative to La₂O₃, the sesquioxides in plain r²SCAN are bound too weakly by 0.4 eV for each Pr, 0.25 for Nd and 0.1 for Sm, and too strongly by up to 0.1 for Tb to Er and 0.2 for Tm. Gd's and Lu's, with 4f in the valence, are 0.15 and 0.2 too weak on that scale. The steps are smaller in alloys. A frozen 4f shell overstates the lanthanides' contraction. In our r²SCAN tests against measured cells, insulators' volumes were typically 2% too large with Pr or Nd and 1 to 2% too small with Dy to Tm, against 0.5% too large with Y, La or Lu."], "caution": "Some of these results are doubtful; see the notes after them.", "structure": {"origin_choice": 2, "cell": {"a": 7.137, "c": 6.287}, "sites": [[{"Gd": 0.5, "Er": 0.5}, "4a", 0, 0.75, 0.125], ["V", "4b", 0, 0.25, 0.375], ["O", "16h", 0, 0.0661, 0.2015]], "relaxed_in": "r²SCAN", "starting_structure": "one between the relaxed GdVO4 and ErVO4, both begun in the structure of GdVO4, which is a measured one from the Crystallography Open Database"}, "values": {"band_gap_eV": 4.5, "mixing_energy_meV_per_atom": 2.4, "interaction_parameter_eV_per_shared_site": 0.057, "formation_energy_eV_per_atom": -3.284, "net_spin_moment_without_the_4f_moments_of_Er_μB_per_atom": 0.0, "mean_sizes_of_spin_moments_in_atomic_spheres_without_the_4f_moments_of_Er_μB": {"Gd": 6.87}, "density_g_per_cm3": 5.75, "volume_Å3_per_atom": 13.34, "volume_above_vegards_law_percent": 0.0, "mean_nearest_neighbour_distances_Å": {"Gd–O": 2.39, "Er–O": 2.35}}, "ground_state": {"method": "r²SCAN", "program": "our DFT code", "energy_above_hull_meV_per_atom": 2}, "notes_on_the_results": {"notes": ["The cell's spins were started in the antiferromagnetic order that was found for GdVO4. No other start was tried, so a lower state may exist, and a real alloy's spins may be disordered. The mixing energy is taken from each end member's own lowest state, which for ErVO4 has no moments.", "The structure is the supercell's average, in GdVO4's symmetry, and the atoms lie up to 0.06 Å from its sites. A learned potential took the relaxation's first steps, and DFT finished it.", "The formation energy is relative to hcp Er (taken without spin, though weak 5d moments would lower that metal by about 20 meV per atom in r²SCAN with 4f frozen), ferromagnetic hcp Gd, bcc V and O₂ molecules.", "Another structure of this formula, one built by analogy with a form of GdYV₂O₈, in space group I-4m2, lies 1 meV per atom above the crystal, which counts as a tie, and has nearly the same volume."], "on_the_method": {"known_error": "In our tests on 35 oxides of early transition metals to which it gave over 4 eV, HSE06's gap was always wider than the measured one, mostly an edge of absorption, by 1.0 eV on average."}}, "run_times": {"this_property": ["Our DFT code, r²SCAN single point, 10 runs (spin-polarised): from 5 s (12 atoms, 4×4×4 k-mesh) to 24 s (12 atoms, 6×6×6 k-mesh) on 4 vCPUs, summing to 2.2 min.", "Our DFT code, r²SCAN relaxation, 2 runs (12 atoms, spin-polarised, 6 steps): 19 s (4×4×4 k-mesh) and 19 s (32 k-points) on 4 vCPUs (Intel Xeon).", "Our DFT code, r²SCAN single point with band energies (12 atoms, 6×6×6 k-mesh, bands at 60 k-points, spin-polarised): 14 s on 16 vCPUs (AMD EPYC).", "Our DFT code, r²SCAN single point with band energies (12 atoms, 6×6×6 k-mesh, bands at 4 k-points, spin-polarised): 25 s on 4 vCPUs (Intel Xeon 6975P-C).", "The learned potential PET-OMat, first guess at the structure, which DFT may not use (12 atoms): 12 s on 4 vCPUs (AMD EPYC).", "Our DFT code, r²SCAN single point, 2 runs (12 atoms): 10 s (256 k-points) and 11 s (4×4×4 k-mesh, spin-polarised) on 4 vCPUs.", "Our DFT code, r²SCAN single point (96 atoms, 36 k-points, spin-polarised): 4.1 min on 16 vCPUs (AMD EPYC).", "Our DFT code, r²SCAN relaxation (12 atoms, 4×4×4 k-mesh, 6 steps): 11 s on 4 vCPUs (AMD EPYC).", "Our DFT code, r²SCAN relaxation (96 atoms, 8 k-points, spin-polarised, 5 steps): 1.9 min on 16 vCPUs (AMD EPYC).", "Our DFT code, r²SCAN single point with band energies, 3 runs (12 atoms, 4×4×4 k-mesh): from 8 s (bands at 9 k-points) to 9 s (bands at 60 k-points) on 4 vCPUs (AMD EPYC), summing to 25 s.", "Our DFT code, r²SCAN single point with band energies, 2 runs (96 atoms, 36 k-points, spin-polarised): 4.5 min (bands at 26 k-points) and 7.4 min (bands at 36 k-points) on 16 vCPUs (AMD EPYC).", "The learned potential PET-OMat, relaxations of the shaken end members, with the choice of their supercell (96 atoms): 75 s on 4 vCPUs (AMD EPYC).", "icet and the learned potential PET-OMat, search for a special quasirandom structure, and its relaxation to start DFT from (96 atoms): 38 s on 4 vCPUs (AMD EPYC).", "Our DFT code, HSE06 single point with band energies (96 atoms, 8 k-points, bands at 1 k-point, spin-polarised): 93 min on 32 vCPUs (AMD EPYC).", "Together these used 55 vCPU-hours.", "Its runs, timed or not, include those on its pure end members."]}}